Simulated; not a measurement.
{"subject": "A step of wet etching: the Ge–Ge bond of GeH(GeH₃)₂–GeH₃, attacked in water by water, helped by H₃PO₄, with 3 further water molecules", "context": "The cluster is a free molecule that stands for one site of germanium, with no lattice to hold it. The etchant is met in hot phosphoric acid. Clusters and etchants are crossed systematically, so this needn't be a workable etch, and one step's rate isn't a film's etch rate.", "cluster_smiles": "[GeH3][GeH:1]([GeH3])[GeH3:2]", "etchant_smiles": "[OH2:3].OP(O)(O)=O", "numbered_atoms": "1 is the centre, 2 leaves it, and 3 or an atom like it attacks. Protons on N, O, S and halogens are free to move, so the names are of the starting forms.", "total_charge": 0, "method": {"search": "A learned potential (OrbMol-v2), with a correction for the solvent that we fitted to DFT, searched at random for the complexes, intermediates and saddles, with protons passing directly or by way of the other molecules. It kept only paths on which the named etchant breaks the named bond, though a water may bind the centre too, and which leave the cluster's other bonds whole. So an attack by another of the molecules, on another bond or on a capping group may be faster. Most of that search ran on a quicker network that we taught to copy the potential, which then refined the lowest. All structures are closed shells, so no path by way of radicals, or of the solid's own electrons and holes, was searched.", "structures_and_vibrations": "B3LYP-D4 in PySCF, in a C-PCM continuum of water with SMD's radii (but at least 2 Å for metals), then converged the lowest candidates, followed each saddle downhill to both its ends by relaxations in short steps, and gave the vibrations, by differences of its forces. Its basis is def2-SVP on H to F, and def2-TZVP on heavier atoms without the main groups' f functions, with diffuse functions on N, chalcogens and halogens. Every structure, vibration and energy here is from DFT or beyond. ", "energies": "Final energies are single points by PySCF, in the def2-TZVPD basis with density fitting, in SMD's continuum of water at 25 °C, with SMD18's radii for Br and I and at least 2 Å for each metal. Elements past Kr have def2's scalar-relativistic core potentials, and there is no other relativity, no spin–orbit coupling and no counterpoise correction. The second continuum is C-PCM, with 1.2 times the van der Waals radii (1.32 Å for H, and at least 2.4 Å for metals) and no surface tensions. The values in a vacuum are on the same structures. There most ions with two or more negative charges don't bind their last electrons, which only the basis holds in. CCSD(T) is a composite estimate of its basis limit in a vacuum, with ωB97M-V's solvation energy added: Hartree–Fock in quadruple zeta, MP2's correlation extrapolated from triple and quadruple zeta (both by PySCF), and Psi4's DLPNO-CCSD(T) less its local MP2 in triple zeta, with its normal cut-offs, but for a tight one on pairs and looser ones on triples. The bases are jun-cc-pV(n+d)Z for H, B to F and Al to Cl, cc-pwCVnZ for the d block, and aug-cc-pwCVnZ less its highest diffuse shell for the heavier p block, with core potentials from Cu on. The d block's outer cores and the heavier p block's d shells are correlated, and other cores are frozen. On 14 small reactions of ours, the local approximation was 0.014 eV (0.6% of their mean size) from canonical CCSD(T) on average, and at most 0.04 eV (3%), and bound every complex a little too weakly.", "charges_and_bond_orders": "Charges, Wiberg's bond orders (both in intrinsic atomic orbitals) and frontier levels are ωB97M-V's in SMD. Atoms are numbered by their lines in that point's own structure, and angles are in degrees.", "free_energies": "A free energy adds to each method's energy the zero-point and thermal terms of a rigid rotor and harmonic oscillator, with Grimme's free-rotor entropy for soft modes, at 1 mol/L. Each state is the lowest arrangement that was found for it, with no symmetry number or entropy of conformers, so values are for one bond. Changes of conformer and of hydrogen bonds, the moves of protons away from an intermediate's centre or within the reactants' and products' complexes, and a metal's uptake of water are all taken to be fast.", "barriers_and_rates": "The barrier is the largest rise in free energy along the path, from the separate reactants, their complex, or any intermediate that is reached before that rise's top. B3LYP-D4, with estimated thermal terms, judges which minima off the path are so reached. But where such a minimum seemed deep enough to raise the barrier, and its way in lay within about 30 kJ/mol of that top, ωB97M-V at 25 °C settles it for all methods. Every method's barrier is along the path that is lowest by ωB97M-V, which needn't be its own lowest. Rates are Eyring's, with no tunnelling or recrossing. The continuum is that of pure water at 25 °C at every temperature, which is a rough stand-in for a hot or concentrated bath, and its own entropy is counted in the energy. Bringing molecules together costs a gas's entropy here, so a barrier from the separate reactants probably grows too fast with temperature, by roughly 15 kJ/mol in 100 K, and these rates give no reliable activation energy."}, "known_errors": "These calculations missed their check against measurements, in every method. On 31 measured rates of molecules in water, ωB97M-V's barriers are 13 kJ/mol (17%) off on average, which is over a hundredfold in rate. It orders 49 of 53 clearly different pairs of molecules' rates rightly, but its differences are about as far off as the measured ones are large. Against 19 etch rates of Si, Ge and their compounds, each taken as one site's barrier, it's 27 kJ/mol (30%) off, and orders only 16 of 21 clear pairs rightly, so it doesn't predict selectivities. Its 22 activation energies are 30 kJ/mol (51%) too low on average. No molecule tested an oxidation, fluoride's attack on Si, or any bond of Si or Ge but Si–O, and nothing tested HfO₂, ZrO₂, a low-k film or any III–V compound but AlN. For bonds of Ge, ωB97M-V rightly makes SiGe slower than Si in TMAH, but with a barrier 40 kJ/mol (46%) too high. That of Ge in H₂O₂ is 57 (83%) too high, which wrongly makes it slower than Si there, though it really etches far faster. Water's own path also runs in such a bath, so a barrier above water's doesn't mean that this etchant slows the step. In our own tests, three new searches in place of the one, with an earlier and less thorough way of following them up, moved 102 barriers by 4 kJ/mol (6%) on average, 13 of them by over 10, and by at most 26. Converging and vibrating the structures again in a triple-zeta basis on every atom moved 21 smaller cases' barriers by 1.2 kJ/mol (1.4%) on average, and by at most 4. The forces leave out the grid's response. Adding it, on a finer grid, moved 34 structures' free energies by 0.3 kJ/mol on average (0.4% of a typical barrier), and by at most 3.", "separate_reactants": {"about": "The zero of every level is the cluster alone at 1 mol/L, and the etchant together with its waters at 1 mol/L, each in the continuum.", "cluster": {"centre": "Ge2", "centre's_charge": 0.02, "centre's_neighbours": [{"atoms": "Ge2–Ge4", "group": "GeH₃, which leaves", "length_ang": 2.438, "bond_order": 0.99, "charge": 0.28}, {"atoms": "Ge2–Ge1", "group": "GeH₃", "length_ang": 2.437, "bond_order": 0.99, "charge": 0.28, "angle_from_the_leaving_atom": 110}, {"atoms": "Ge2–Ge3", "group": "GeH₃", "length_ang": 2.438, "bond_order": 0.99, "charge": 0.28, "angle_from_the_leaving_atom": 110}, {"atoms": "Ge2–H8", "group": "H", "length_ang": 1.548, "bond_order": 0.96, "charge": -0.07, "angle_from_the_leaving_atom": 109}], "highest_filled_eV": -9.278, "lowest_empty_eV": 1.232}, "etchant_with_its_waters": {"molecules": "H₃PO₄ + 4 H₂O", "highest_filled_eV": -11.133}}, "mechanism": "direct: no adduct of the new group was found to lie on the path", "lowest_path_found": [{"point": "the reactants' complex", "molecules": "H₃PO₄ + Ge₄H₁₀ + 4 H₂O", "free_energy_at_25_C_kJ_per_mol": {"ωB97M-V": 22.7, "PBE0-D3(BJ)": 20.0, "r²SCAN-D4": 23.2, "LC-ωPBE-D3(BJ)": 18.8, "ωB97M-V in C-PCM": 44.7}, "energy_without_thermal_terms_by_ωB97M-V_kJ_per_mol": -35.9, "centre": "Ge2", "centre's_charge": 0.02, "centre's_neighbours": [{"atoms": "Ge2–Ge4", "group": "GeH₃, which leaves", "length_ang": 2.439, "bond_order": 0.99, "charge": 0.28}, {"atoms": "Ge2–Ge1", "group": "GeH₃", "length_ang": 2.441, "bond_order": 0.99, "charge": 0.28, "angle_from_the_leaving_atom": 112}, {"atoms": "Ge2–Ge3", "group": "GeH₃", "length_ang": 2.438, "bond_order": 0.99, "charge": 0.27, "angle_from_the_leaving_atom": 113}, {"atoms": "Ge2–H17", "group": "H", "length_ang": 1.552, "bond_order": 0.96, "charge": -0.07, "angle_from_the_leaving_atom": 106}], "imaginary_modes_counted_as_real_per_cm": ["81i"]}, {"point": "held point 1", "what": "No lower saddle was found for this part, in which Ge2–O5 forms and Ge2–Ge4 breaks. In its place this is the structure relaxed with Ge2–Ge4 held apart, from which DFT falls to the bonded side when it's let go.", "force_left_on_that_bond_eV_per_ang": 0.14, "free_energy_at_25_C_kJ_per_mol": {"ωB97M-V": 181.4, "PBE0-D3(BJ)": 187.4, "r²SCAN-D4": 186.1, "LC-ωPBE-D3(BJ)": 197.9, "ωB97M-V in C-PCM": 207.4}, "energy_without_thermal_terms_by_ωB97M-V_kJ_per_mol": 134.8, "centre": "Ge2", "centre's_charge": 0.5, "centre's_neighbours": [{"atoms": "Ge2–Ge4", "group": "GeH₃, which leaves", "length_ang": 3.995, "bond_order": 0.06, "charge": -0.43}, {"atoms": "Ge2–Ge1", "group": "GeH₃", "length_ang": 2.439, "bond_order": 0.97, "charge": 0.31, "angle_from_the_leaving_atom": 102}, {"atoms": "Ge2–Ge3", "group": "GeH₃", "length_ang": 2.445, "bond_order": 0.97, "charge": 0.28, "angle_from_the_leaving_atom": 72}, {"atoms": "Ge2–O5", "group": "OH₂", "length_ang": 1.961, "bond_order": 0.54, "charge": -0.67, "hydrogen_bonds_accepted": 0, "angle_from_the_leaving_atom": 154}, {"atoms": "Ge2–H17", "group": "H", "length_ang": 1.535, "bond_order": 0.96, "charge": -0.06, "angle_from_the_leaving_atom": 66}], "other_imaginary_modes_counted_as_real_per_cm": ["40i"]}, {"point": "intermediate 1", "what": "an intermediate with the bond broken and a new group on the centre", "molecules": "H₃PO₄ + Ge₃H₉O⁺ + GeH₃⁻ + 3 H₂O", "free_energy_at_25_C_kJ_per_mol": {"ωB97M-V": 167.7, "PBE0-D3(BJ)": 161.8, "r²SCAN-D4": 160.9, "LC-ωPBE-D3(BJ)": 176.2, "ωB97M-V in C-PCM": 191.1}, "energy_without_thermal_terms_by_ωB97M-V_kJ_per_mol": 117.6, "centre": "Ge2", "centre's_charge": 0.52, "centre's_neighbours": [{"atoms": "Ge2–Ge4", "group": "GeH₃, which leaves", "length_ang": 4.197, "bond_order": 0, "charge": -0.32}, {"atoms": "Ge2–Ge1", "group": "GeH₃", "length_ang": 2.441, "bond_order": 0.97, "charge": 0.29, "angle_from_the_leaving_atom": 78}, {"atoms": "Ge2–Ge3", "group": "GeH₃", "length_ang": 2.438, "bond_order": 0.98, "charge": 0.31, "angle_from_the_leaving_atom": 83}, {"atoms": "Ge2–O12", "group": "OH₂", "length_ang": 1.937, "bond_order": 0.57, "charge": -0.67, "hydrogen_bonds_accepted": 0, "angle_from_the_leaving_atom": 47}, {"atoms": "Ge2–H17", "group": "H", "length_ang": 1.539, "bond_order": 0.96, "charge": -0.06, "angle_from_the_leaving_atom": 145}]}, {"point": "saddle 1", "what": "Between the two ends of its descents, H31 moves from O12 to Ge4.", "unstable_mode_per_cm": "804i", "that_mode_mostly_changes": ["O12–H31", "Ge4–H31"], "free_energy_at_25_C_kJ_per_mol": {"ωB97M-V": 162.1, "PBE0-D3(BJ)": 154.7, "r²SCAN-D4": 149.2, "LC-ωPBE-D3(BJ)": 167.5, "ωB97M-V in C-PCM": 181.1}, "energy_without_thermal_terms_by_ωB97M-V_kJ_per_mol": 123.0, "note": "By ωB97M-V, with the thermal terms, it lies under a neighbouring minimum, and so is no barrier from that side.", "centre": "Ge2", "centre's_charge": 0.52, "centre's_neighbours": [{"atoms": "Ge2–Ge4", "group": "GeH₃, which leaves", "length_ang": 4.233, "bond_order": 0, "charge": -0.15}, {"atoms": "Ge2–Ge1", "group": "GeH₃", "length_ang": 2.442, "bond_order": 0.97, "charge": 0.28, "angle_from_the_leaving_atom": 83}, {"atoms": "Ge2–Ge3", "group": "GeH₃", "length_ang": 2.443, "bond_order": 0.97, "charge": 0.29, "angle_from_the_leaving_atom": 146}, {"atoms": "Ge2–O12", "group": "OH₂", "length_ang": 1.9, "bond_order": 0.62, "charge": -0.72, "hydrogen_bonds_accepted": 0, "angle_from_the_leaving_atom": 42}, {"atoms": "Ge2–H17", "group": "H", "length_ang": 1.542, "bond_order": 0.96, "charge": -0.07, "angle_from_the_leaving_atom": 77}], "other_changing_bonds": [{"atoms": "Ge4–H31", "length_ang": 1.904, "bond_order": 0.47}, {"atoms": "O12–H31", "length_ang": 1.184, "bond_order": 0.44}], "other_imaginary_modes_counted_as_real_per_cm": ["5i"]}, {"point": "the products' complex", "molecules": "H₃PO₄ + Ge₃H₈O + GeH₄ + 3 H₂O", "free_energy_at_25_C_kJ_per_mol": {"ωB97M-V": 45.9, "PBE0-D3(BJ)": 55.3, "r²SCAN-D4": 48.8, "LC-ωPBE-D3(BJ)": 45.7, "ωB97M-V in C-PCM": 59.5}, "energy_without_thermal_terms_by_ωB97M-V_kJ_per_mol": -0.7, "centre": "Ge2", "centre's_charge": 0.55, "centre's_neighbours": [{"atoms": "Ge2–Ge4", "group": "GeH₄, which leaves", "length_ang": 5.34, "bond_order": 0, "charge": 0.38}, {"atoms": "Ge2–Ge1", "group": "GeH₃", "length_ang": 2.441, "bond_order": 0.97, "charge": 0.27}, {"atoms": "Ge2–Ge3", "group": "GeH₃", "length_ang": 2.438, "bond_order": 0.98, "charge": 0.28}, {"atoms": "Ge2–O5", "group": "OH", "length_ang": 1.858, "bond_order": 0.68, "charge": -0.79, "hydrogen_bonds_accepted": 2}, {"atoms": "Ge2–H17", "group": "H", "length_ang": 1.547, "bond_order": 0.94, "charge": -0.09}], "imaginary_modes_counted_as_real_per_cm": ["19i", "5i"]}], "barrier": {"at_25_C_kJ_per_mol": {"ωB97M-V": 181.4, "PBE0-D3(BJ)": 187.4, "r²SCAN-D4": 186.1, "LC-ωPBE-D3(BJ)": 197.9, "ωB97M-V in C-PCM": 207.4}, "range_over_the_methods_kJ_per_mol": 26.0, "that_range_as_percent_of_ωB97M-V's_barrier": 14, "by_ωB97M-V_it_runs": "from the separate reactants to held point 1", "its_parts_by_ωB97M-V_kJ_per_mol": {"energy_in_a_vacuum": 212.0, "the_continuum": -77.2, "zero_point_energy": -4.4, "thermal_enthalpy": 4.0, "minus_T_times_entropy": 47.0}, "the_same_rise_by_the_structures'_B3LYP-D4_kJ_per_mol": 187.8}, "rates": [{"celsius": 25, "barrier_by_ωB97M-V_kJ_per_mol": 181.4, "log10_of_the_rate_per_second_with_1_mol_per_L_of_etchant": {"ωB97M-V": -19.0, "PBE0-D3(BJ)": -20.0, "r²SCAN-D4": -19.8, "LC-ωPBE-D3(BJ)": -21.9, "ωB97M-V in C-PCM": -23.5}, "log10_of_the_dilute_rate_constant_from_the_separate_reactants_by_ωB97M-V_L_per_mol_s": -19.0}, {"celsius": 80, "barrier_by_ωB97M-V_kJ_per_mol": 191.2, "log10_of_the_rate_per_second_with_1_mol_per_L_of_etchant": {"ωB97M-V": -15.4, "PBE0-D3(BJ)": -16.3, "r²SCAN-D4": -16.1, "LC-ωPBE-D3(BJ)": -17.9, "ωB97M-V in C-PCM": -19.3}}, {"celsius": 160, "barrier_by_ωB97M-V_kJ_per_mol": 205.6, "log10_of_the_rate_per_second_with_1_mol_per_L_of_etchant": {"ωB97M-V": -11.8, "PBE0-D3(BJ)": -12.6, "r²SCAN-D4": -12.4, "LC-ωPBE-D3(BJ)": -13.8, "ωB97M-V in C-PCM": -15.0}}], "another_path": {"mechanism": "dissociative: the bond breaks before the new group binds", "points": ["the reactants' complex", {"point": "saddle 2", "what": "Between the two ends of its descents, Ge2–Ge4 breaks and H26 moves from O6 to Ge4.", "unstable_mode_per_cm": "1182i", "that_mode_mostly_changes": ["O6–H26", "Ge4–H26"], "free_energy_at_25_C_kJ_per_mol": {"ωB97M-V": 187.2, "PBE0-D3(BJ)": 178.3, "r²SCAN-D4": 174.2, "LC-ωPBE-D3(BJ)": 183.8, "ωB97M-V in C-PCM": 211.8}, "energy_without_thermal_terms_by_ωB97M-V_kJ_per_mol": 142.6, "centre": "Ge2", "centre's_charge": 0.18, "centre's_neighbours": [{"atoms": "Ge2–Ge4", "group": "GeH₄, which leaves", "length_ang": 2.721, "bond_order": 0.47, "charge": 0.47}, {"atoms": "Ge2–Ge1", "group": "GeH₃", "length_ang": 2.441, "bond_order": 0.98, "charge": 0.31, "angle_from_the_leaving_atom": 107}, {"atoms": "Ge2–Ge3", "group": "GeH₃", "length_ang": 2.44, "bond_order": 0.97, "charge": 0.33, "angle_from_the_leaving_atom": 120}, {"atoms": "Ge2–H17", "group": "H", "length_ang": 1.545, "bond_order": 0.93, "charge": -0.04, "angle_from_the_leaving_atom": 80}], "other_changing_bonds": [{"atoms": "Ge4–H26", "length_ang": 1.844, "bond_order": 0.38}, {"atoms": "O6–H26", "length_ang": 1.47, "bond_order": 0.19}], "other_imaginary_modes_counted_as_real_per_cm": ["12i"]}, {"point": "intermediate 2", "what": "an intermediate with the bond broken and nothing in its place", "molecules": "H₂PO₄⁻ + Ge₃H₇⁺ + GeH₄ + 4 H₂O", "free_energy_at_25_C_kJ_per_mol": {"ωB97M-V": 146.5, "PBE0-D3(BJ)": 155.8, "r²SCAN-D4": 153.0, "LC-ωPBE-D3(BJ)": 152.3, "ωB97M-V in C-PCM": 186.9}, "energy_without_thermal_terms_by_ωB97M-V_kJ_per_mol": 94.2, "centre": "Ge2", "centre's_charge": 0.36, "centre's_neighbours": [{"atoms": "Ge2–Ge4", "group": "GeH₄, which leaves", "length_ang": 3.153, "bond_order": 0.19, "charge": 0.65}, {"atoms": "Ge2–Ge1", "group": "GeH₃", "length_ang": 2.446, "bond_order": 0.97, "charge": 0.33, "angle_from_the_leaving_atom": 96}, {"atoms": "Ge2–Ge3", "group": "GeH₃", "length_ang": 2.448, "bond_order": 0.96, "charge": 0.35, "angle_from_the_leaving_atom": 117}, {"atoms": "Ge2–H17", "group": "H", "length_ang": 1.543, "bond_order": 0.95, "charge": -0.05, "angle_from_the_leaving_atom": 83}]}, {"point": "held point 2", "what": "No lower saddle was found for this part, in which Ge2–O5 forms. In its place this is the structure relaxed with Ge2–O5 held apart, from which DFT falls to the bonded side when it's let go.", "force_left_on_that_bond_eV_per_ang": 0.1, "free_energy_at_25_C_kJ_per_mol": {"ωB97M-V": 153.6, "PBE0-D3(BJ)": 164.5, "r²SCAN-D4": 162.0, "LC-ωPBE-D3(BJ)": 159.2, "ωB97M-V in C-PCM": 202.5}, "energy_without_thermal_terms_by_ωB97M-V_kJ_per_mol": 114.8, "centre": "Ge2", "centre's_charge": 0.36, "centre's_neighbours": [{"atoms": "Ge2–Ge4", "group": "GeH₄, which leaves", "length_ang": 3.241, "bond_order": 0.18, "charge": 0.64}, {"atoms": "Ge2–Ge1", "group": "GeH₃", "length_ang": 2.447, "bond_order": 0.96, "charge": 0.35, "angle_from_the_leaving_atom": 110}, {"atoms": "Ge2–Ge3", "group": "GeH₃", "length_ang": 2.443, "bond_order": 0.97, "charge": 0.33, "angle_from_the_leaving_atom": 91}, {"atoms": "Ge2–O5", "group": "OH₂", "length_ang": 3.457, "bond_order": 0, "charge": -0.83, "hydrogen_bonds_accepted": 0, "angle_from_the_leaving_atom": 163}, {"atoms": "Ge2–H17", "group": "H", "length_ang": 1.532, "bond_order": 0.96, "charge": -0.03, "angle_from_the_leaving_atom": 94}]}, "the products' complex"], "barrier_at_25_C_kJ_per_mol": {"ωB97M-V": 187.2, "PBE0-D3(BJ)": 178.3, "r²SCAN-D4": 174.2, "LC-ωPBE-D3(BJ)": 183.8, "ωB97M-V in C-PCM": 211.8}}, "net_reaction": {"about": "That bond's reaction with the neutral reagent, between separate molecules in the continuum with no explicit water, each at 1 mol/L but for water, which is pure. Against eight measured equilibria, ωB97M-V's net reactions are 28 kJ/mol (109%) too favourable for the four in which HF replaces a borate's OH, and 6 (47%) off on average for the rest.", "smiles": "O + [GeH3][GeH]([GeH3])[GeH3] >> [GeH4] + [OH][GeH]([GeH3])[GeH3]", "free_energy_at_25_C_kJ_per_mol": {"ωB97M-V": 14.8, "PBE0-D3(BJ)": 26.7, "r²SCAN-D4": 15.5, "LC-ωPBE-D3(BJ)": 20.4, "CCSD(T)": 21.9, "ωB97M-V in C-PCM": 16.1}, "energy_without_thermal_terms_by_ωB97M-V_kJ_per_mol": 35.4}, "other_saddles_or_held_points": {"about": "These are the structures' own B3LYP-D4 energies, with no thermal terms, above the reactants' complex. None is on the paths above.", "list": [{"between": ["the reactants' complex", "the products' complex"], "is_a_saddle": true, "energy_kJ_per_mol": 178.8, "changing_bonds_ang": ["Ge–Ge 3.51", "Ge–O 1.97", "Ge–H 2.00", "O–H 1.13", "O–H 1.07", "O–H 1.42"]}]}, "starts_in_the_search": 8287, "doubts": ["Some of these results are doubtful; see the notes after them."], "series": ["Ge–GeH₃, with H or GeH₃ on the centre, in which what changes is the number of GeH₃ groups on the centre", "GeH–GeH₃, with SiH₃ or GeH₃ on the centre, in which what changes is the number of GeH₃ groups on the centre", "MH with three M′H₃ groups, one of which leaves, in which what changes is the elements M and M′", "GeH(GeH₃)₂–GeH₃ with each etchant"], "structures_ang": {"the separate cluster": ["Ge -1.952 -0.707 1.010", "Ge -0.328 0.468 -0.377", "Ge 1.312 1.591 1.034", "Ge 0.790 -1.099 -1.873", "H -2.678 0.264 1.966", "H -1.239 -1.776 1.866", "H -3.017 -1.417 0.147", "H -1.069 1.530 -1.226", "H 0.633 2.601 1.985", "H 2.067 0.556 1.895", "H 2.350 2.356 0.183", "H 1.827 -0.380 -2.762", "H 1.528 -2.177 -1.052", "H -0.224 -1.810 -2.795"], "the reactants' complex": ["Ge 0.149 -2.739 2.276", "Ge -1.780 -1.883 1.049", "Ge -2.266 0.454 1.541", "Ge -1.587 -2.323 -1.342", "O 1.569 0.622 2.349", "O 2.963 1.873 -0.923", "P 1.667 1.065 -1.266", "O 0.497 2.087 -1.038", "O 1.503 -0.096 -0.211", "O 1.737 0.488 -2.632", "O -0.521 0.206 -4.137", "O 3.148 2.716 1.506", "O -1.771 1.473 -2.090", "H -0.015 -4.256 2.523", "H 0.288 -2.050 3.651", "H 1.459 -2.526 1.495", "H -3.015 -2.680 1.545", "H -1.032 1.364 1.399", "H -2.796 0.591 2.985", "H -3.355 0.985 0.581", "H -1.781 -3.831 -1.616", "H -2.674 -1.557 -2.127", "H -0.210 -1.912 -1.892", "H 1.920 -0.069 2.933", "H 0.682 0.823 2.691", "H 3.036 2.249 0.026", "H -0.423 1.816 -1.398", "H 1.492 0.166 0.757", "H 0.332 0.251 -3.637", "H -0.750 -0.735 -4.151", "H 2.706 3.568 1.649", "H 2.584 2.048 1.960", "H -2.306 0.848 -1.577", "H -1.451 0.962 -2.880"], "held point 1": ["Ge 0.683 4.188 -1.087", "Ge 0.324 1.797 -0.771", "Ge -1.997 1.043 -0.616", "Ge -0.840 0.627 -4.410", "O 1.059 1.516 1.026", "O 0.407 -2.829 2.886", "P 0.199 -1.815 1.713", "O 1.399 -0.972 1.412", "O -1.052 -0.981 2.159", "O -0.267 -2.683 0.500", "O 2.178 -4.693 2.567", "O 0.436 -1.947 -1.862", "O -0.737 1.534 2.977", "H -0.048 4.644 -2.360", "H 0.103 4.921 0.137", "H 2.188 4.485 -1.207", "H 1.324 0.883 -1.493", "H -2.117 -0.479 -0.759", "H -2.803 1.744 -1.723", "H -2.540 1.492 0.755", "H -0.243 -0.167 -5.673", "H -1.193 -0.736 -3.614", "H -2.319 0.729 -5.029", "H 1.263 0.518 1.166", "H 0.414 1.724 1.760", "H 1.111 -3.548 2.738", "H 1.160 -1.307 -1.768", "H -0.901 -0.057 2.517", "H 3.067 -4.327 2.432", "H -0.031 -2.341 -0.435", "H -0.215 -1.492 -2.440", "H 2.002 -5.216 1.767", "H -1.555 2.042 2.843", "H -0.461 1.704 3.892"], "intermediate 1": ["Ge -1.304 -1.389 1.906", "Ge -2.384 0.292 0.504", "Ge -3.527 2.138 1.614", "Ge 1.036 2.348 1.803", "O 1.960 2.808 -1.530", "O 2.973 0.449 -1.608", "P 2.003 -0.691 -1.169", "O 2.123 -0.874 0.400", "O 2.646 -1.977 -1.745", "O 0.587 -0.455 -1.606", "O -1.100 -2.622 -1.891", "O -0.961 1.212 -0.434", "O 1.192 -4.051 -1.789", "H -0.264 -0.698 2.803", "H -2.398 -2.029 2.782", "H -0.631 -2.472 1.049", "H -3.127 -0.274 -0.720", "H -2.717 2.571 2.847", "H -4.921 1.654 2.050", "H -3.664 3.315 0.633", "H 2.166 3.434 2.046", "H 1.952 1.086 2.168", "H 0.340 2.452 3.221", "H 1.454 2.817 -0.687", "H 1.289 2.923 -2.222", "H 2.571 1.394 -1.603", "H 1.910 -0.085 0.955", "H 2.062 -2.839 -1.768", "H -1.601 -2.712 -1.065", "H -0.578 -1.794 -1.774", "H -0.333 1.720 0.215", "H -0.346 0.566 -0.933", "H 1.312 -4.560 -2.606", "H 0.279 -3.657 -1.847"], "saddle 1": ["Ge -1.133 -1.128 2.400", "Ge -2.365 0.477 1.034", "Ge -3.962 -0.331 -0.630", "Ge 1.052 2.875 1.731", "O 2.075 3.083 -1.729", "O 2.939 0.676 -1.466", "P 1.984 -0.409 -0.877", "O 2.188 -0.443 0.697", "O 2.615 -1.743 -1.354", "O 0.551 -0.212 -1.258", "O -1.084 -2.440 -1.370", "O -1.065 1.424 0.023", "O 1.203 -3.840 -1.134", "H -0.522 -2.234 1.525", "H -0.014 -0.399 3.167", "H -2.112 -1.764 3.407", "H -2.917 1.645 1.877", "H -5.295 0.425 -0.474", "H -4.205 -1.837 -0.431", "H -3.389 -0.079 -2.035", "H 1.970 3.953 1.016", "H 2.204 1.862 2.148", "H 0.847 3.587 3.118", "H 1.961 3.480 -0.845", "H 1.187 3.096 -2.122", "H 2.563 1.624 -1.561", "H 2.006 0.398 1.173", "H 2.051 -2.610 -1.261", "H -0.584 -1.593 -1.305", "H -1.586 -2.492 -0.542", "H -0.310 2.037 0.698", "H -0.465 0.806 -0.495", "H 0.289 -3.457 -1.232", "H 1.324 -4.433 -1.893"], "the products' complex": ["Ge -0.572 -3.556 1.043", "Ge 1.095 -2.371 -0.290", "Ge 0.845 -2.457 -2.713", "Ge -2.927 0.603 1.577", "O 0.870 -0.556 0.035", "O 0.602 1.946 -2.667", "P -0.814 1.917 -1.976", "O -1.894 2.241 -2.931", "O -0.786 2.963 -0.793", "O -1.010 0.490 -1.350", "O 0.786 0.491 2.560", "O 1.097 2.771 1.033", "O 2.484 1.382 -0.983", "H -0.227 -5.058 1.081", "H -0.584 -3.005 2.483", "H -1.970 -3.378 0.424", "H 2.538 -2.673 0.178", "H 1.615 -1.283 -3.349", "H 1.408 -3.785 -3.253", "H -0.643 -2.351 -3.092", "H -3.732 1.004 0.330", "H -2.208 -0.731 1.332", "H -1.897 1.696 1.902", "H 0.821 -0.307 0.988", "H -0.258 0.107 -0.768", "H 1.392 1.740 -2.048", "H 1.205 3.569 1.573", "H -0.073 2.860 -0.086", "H 1.481 0.243 3.190", "H -0.049 0.409 3.049", "H 0.976 2.024 1.667", "H 2.045 0.566 -0.633", "H -3.888 0.449 2.772", "H 2.274 2.039 -0.287"], "saddle 2": ["Ge -1.762 1.031 -2.434", "Ge -2.649 0.325 -0.272", "Ge -2.190 1.658 1.720", "Ge -2.457 -2.387 -0.162", "O 2.890 -0.701 3.112", "O -0.067 -0.787 0.882", "P 1.152 -0.641 -0.031", "O 2.389 -1.391 0.624", "O 1.502 0.908 0.000", "O 0.981 -1.165 -1.423", "O 3.166 1.739 -1.853", "O 1.882 0.108 -3.607", "O 0.218 -0.686 3.581", "H -2.798 1.986 -3.058", "H -1.568 -0.191 -3.344", "H -0.434 1.771 -2.232", "H -4.146 -0.046 -0.350", "H -0.766 2.226 1.658", "H -3.214 2.810 1.748", "H -2.367 0.782 2.972", "H -3.283 -2.690 1.091", "H -3.272 -2.446 -1.458", "H -1.170 -3.209 -0.258", "H 1.951 -0.612 3.420", "H 3.268 0.190 3.177", "H -1.396 -0.941 0.272", "H 2.615 -1.105 1.567", "H 2.190 1.212 -0.673", "H 4.081 1.434 -1.745", "H 2.795 1.200 -2.599", "H 1.130 0.576 -4.000", "H 1.498 -0.383 -2.832", "H -0.207 0.124 3.901", "H 0.037 -0.698 2.608"], "intermediate 2": ["Ge -1.673 0.650 -2.540", "Ge -2.406 0.775 -0.209", "Ge -1.291 2.109 1.514", "Ge -2.500 -2.341 0.262", "O 2.339 0.098 3.084", "O 0.652 -2.113 0.658", "P 1.479 -1.147 -0.146", "O 2.845 -0.793 0.617", "O 0.664 0.229 -0.160", "O 1.868 -1.565 -1.538", "O 1.894 2.161 -1.503", "O 2.230 0.282 -3.446", "O 0.153 -1.529 3.214", "H -2.915 0.796 -3.436", "H -1.003 -0.710 -2.770", "H -0.693 1.802 -2.795", "H -3.933 0.656 -0.019", "H -0.718 1.180 2.590", "H -0.187 2.938 0.847", "H -2.361 3.036 2.123", "H -2.077 -2.854 1.634", "H -4.010 -2.204 0.064", "H -1.743 -2.855 -0.955", "H 1.510 -0.423 3.241", "H 2.051 1.023 3.049", "H -1.965 -0.777 0.384", "H 2.697 -0.438 1.543", "H 1.130 0.985 -0.624", "H 2.759 2.374 -1.120", "H 2.090 1.586 -2.288", "H 1.434 0.284 -3.998", "H 2.078 -0.439 -2.775", "H 0.273 -1.763 2.252", "H -0.667 -1.013 3.245"], "held point 2": ["Ge -0.358 -1.819 -1.962", "Ge 0.597 -1.514 0.270", "Ge 1.510 -3.453 1.444", "Ge -1.787 -1.277 2.453", "O 3.189 -0.749 -1.885", "O -0.858 1.374 -0.877", "P -1.283 2.277 0.369", "O -2.655 1.823 0.772", "O -1.348 3.785 -0.222", "O -0.206 2.323 1.413", "O -4.025 0.057 -0.775", "O 2.348 2.708 0.722", "O 1.697 1.617 -1.644", "H 0.210 -3.144 -2.499", "H -1.883 -1.931 -1.811", "H 0.025 -0.651 -2.876", "H 1.229 -0.169 0.642", "H 2.840 -3.799 0.752", "H 1.745 -3.104 2.921", "H 0.517 -4.618 1.310", "H -1.398 -2.623 3.061", "H -3.190 -1.203 1.859", "H -1.294 -0.047 3.206", "H 2.672 0.085 -1.799", "H 3.646 -0.837 -1.036", "H 0.087 1.483 -1.186", "H 1.404 2.621 1.029", "H -2.049 3.910 -0.883", "H -3.508 0.694 -0.220", "H -3.360 -0.566 -1.105", "H 2.532 3.659 0.721", "H 2.047 2.086 -0.838", "H -0.917 -1.231 1.055", "H 1.823 2.233 -2.382"]}, "notes_on_the_results": {"doubts": ["The highest point of the climb is held point 1, and no saddle, so the barrier is only a rough one."]}, "run_times": ["search by a learned potential (OrbMol-v2) plus a model of solvation (34 atoms): 830 s on 32 vCPUs (AMD EPYC).", "convergence of saddles, with the descents to their ends, by B3LYP-D4 in C-PCM water, in PySCF, 7 runs (34 atoms): 1,237 to 6,019 s each on 16 vCPUs (AMD EPYC, Intel Xeon).", "relaxation of the lowest candidates by B3LYP-D4 in C-PCM water, in PySCF, 5 runs (34 atoms): 497 to 1,380 s each on 16 vCPUs (AMD EPYC).", "vibrations by B3LYP-D4 in C-PCM water, in PySCF, 16 runs (34 atoms): 864 to 2,807 s each on 32 vCPUs (AMD EPYC, Intel Xeon).", "def2-TZVPD single points in PySCF, in four functionals in SMD water, and in ωB97M-V also in C-PCM and a vacuum, 11 runs (34 atoms): 1,480 to 3,060 s each on 8 vCPUs (AMD EPYC, Intel Xeon).", "search by a learned potential (OrbMol-v2) plus a model of solvation, 3 runs (12 to 20 atoms): 18 to 636 s each on 16 vCPUs (AMD EPYC, Intel Xeon).", "relaxation of the lowest candidates by B3LYP-D4 in C-PCM water, in PySCF, 2 runs (14 to 20 atoms): 34 to 182 s each on 8 vCPUs (AMD EPYC, Intel Xeon).", "vibrations by B3LYP-D4 in C-PCM water, in PySCF, 3 runs (12 to 20 atoms): 192 to 343 s each on 16 vCPUs (AMD EPYC).", "search by a learned potential (OrbMol-v2) plus a model of solvation, 2 runs (3 to 5 atoms): 10 to 15 s each on 4 vCPUs (AMD EPYC).", "relaxation of the lowest candidates by B3LYP-D4 in C-PCM water, in PySCF, 3 runs (3 to 12 atoms): 17 to 55 s each on 4 vCPUs (AMD EPYC).", "vibrations by B3LYP-D4 in C-PCM water, in PySCF, 2 runs (3 to 5 atoms): 7 to 17 s each on 4 vCPUs (AMD EPYC).", "def2-TZVPD single points in PySCF, in four functionals in SMD water, and in ωB97M-V also in C-PCM and a vacuum, 5 runs (3 to 20 atoms): 18 to 464 s each on 4 vCPUs (AMD EPYC, Intel Xeon)."]}